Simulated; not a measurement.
{"formula": "RbHoS2", "space_group": "R-3m", "property": "Seebeck coefficient against doping and temperature", "of": {"carriers": "electrons"}, "method": {"name": "Boltzmann equation at a constant relaxation time, on r²SCAN's bands with spin–orbit coupling and without rVV10", "program": "VASP 6.6.1 and BoltzTraP2 26.3.1", "known_error": "In our only tests with gaps over 1 eV in r²SCAN, on three oxides and TiCoSb, whose gaps reach 2.2 eV, it fell short of all 14 measured coefficients, typically by a third."}, "notes": ["The bands are VASP's, with its own PAW files, since our DFT code can't give spin–orbit coupling with the PAW files that we made to hold 4f in the core. So their gap without the coupling can differ from the ground state's.", "BoltzTraP2 interpolated the bands from 231 k-points that symmetry leaves distinct, and misses further points near the edges by about 1 meV.", "Each mass is that of one parabolic band with as many electrons and the same conductivity or Seebeck coefficient.", "The values without an axis are for grains of all orientations side by side.", "While one sign of carrier conducts, the coefficient depends on how the relaxation time changes with energy, and not on its length. The second set of values has scattering in proportion to the density of states, which in doped crystals missed measurements by more, nearly always falling short, and sometimes had the wrong sign.", "The highest power factor is sought among the dopings of 10¹⁷ to 10²¹ per cm³ that give the coefficient the carriers' own sign, and leave the Fermi level within 0.5 eV of the gap.", "Doping only moves the Fermi level in the static crystal's bands, which is crude at 10²¹ per cm³. Phonon drag and polarons are left out, and whether the crystal can be so doped or so heated isn't calculated.", "The remaining notes are on the crystal's structure and ground state.", "Ho is calculated as trivalent, with its 4f electrons held in the core, so their moment and levels are left out. Its PAW file is pslibrary's, regenerated with an added f projector that was set by agreement with VASP.", "The gap in r²SCAN+rVV10 is usually too narrow, but the 4f levels that are left out, above all Pr's and Tb's, can really lie inside a wide gap, and make the real one narrower still."], "structure": {"cell": {"a": 4.016, "c": 22.819}, "sites": [["Rb", "3a", 0, 0, 0], ["Ho", "3b", 0, 0, 0.5], ["S", "6c", 0, 0, 0.231]], "relaxed_in": "r²SCAN+rVV10", "starting_structure": "a measured one from the Crystallography Open Database"}, "values": {"net_doping_per_cm3": [1e+18, 1e+19, 1e+20, 1e+21], "seebeck_coefficient_microvolt_per_K": {"300 K": [-530, -333, -151, -41], "600 K": [-621, -423, -231, -81], "900 K": [-675, -477, -282, -114]}, "seebeck_coefficient_with_scattering_by_density_of_states_microvolt_per_K": {"300 K": [-479, -284, -113, -22], "600 K": [-570, -373, -184, -46], "900 K": [-622, -424, -231, -71]}, "seebeck_coefficient_by_axis_microvolt_per_K": {"a": {"300 K": [-530, -334, -152, -43], "600 K": [-622, -425, -233, -84], "900 K": [-679, -481, -286, -120]}, "c": {"300 K": [-528, -331, -149, -37], "600 K": [-616, -418, -226, -70], "900 K": [-664, -466, -271, -94]}}, "conductivity_over_relaxation_time_1e18_per_ohm_m_s": {"300 K": [0.053, 0.53, 5.2, 47], "600 K": [0.051, 0.51, 5.0, 46], "900 K": [0.049, 0.49, 4.9, 45]}, "conductivity_over_relaxation_time_by_axis_1e18_per_ohm_m_s": {"a": {"300 K": [0.059, 0.58, 5.8, 53], "600 K": [0.057, 0.57, 5.6, 53], "900 K": [0.055, 0.55, 5.5, 52]}, "c": {"300 K": [0.042, 0.41, 4.1, 34], "600 K": [0.039, 0.39, 3.8, 33], "900 K": [0.036, 0.36, 3.6, 30]}}, "fermi_level_above_the_conduction_band_bottom_eV": {"300 K": [-0.1, -0.03, 0.05, 0.26], "600 K": [-0.24, -0.12, 0.01, 0.25], "900 K": [-0.42, -0.24, -0.05, 0.23]}, "conductivity_mass_in_electron_masses": {"300 K": [0.53, 0.53, 0.54, 0.6], "600 K": [0.55, 0.55, 0.56, 0.61], "900 K": [0.57, 0.57, 0.58, 0.62]}, "seebeck_mass_in_electron_masses": {"300 K": [1.3, 1.3, 1.3, 1.4], "600 K": [1.3, 1.3, 1.3, 1.4], "900 K": [1.4, 1.4, 1.4, 1.4]}, "highest_power_factor_over_relaxation_time_1e10_W_per_m_K2_s": {"300 K": 12, "600 K": 33, "900 K": 60}, "doping_at_that_power_factor_per_cm3": {"300 K": 1e+20, "600 K": 4e+20, "900 K": 7e+20}, "seebeck_coefficient_at_that_power_factor_microvolt_per_K": {"300 K": -133, "600 K": -133, "900 K": -135}, "gap_of_these_bands_eV": 2.61}, "ground_state": {"method": "r²SCAN+rVV10", "program": "our DFT code", "energy_above_hull_meV_per_atom": 0, "magnetic_order_without_4f_moments": "none"}, "notes_on_the_results": {"notes": ["The bands have a gap of 2.61 eV, against a gap of 2.68 eV without spin–orbit coupling. The 4f electrons of Ho are held in the core. That leaves out their moments, which would scatter the carriers, and their levels, which may lie in the gap and trap them.", "Within 0.3 eV of their bottom, the conduction bands have minima at the zone-boundary point k = (0, 0.5, 1) (3 valleys). Here k is in the reciprocal axes of the conventional cell. Valleys with a barrier of under 15 meV between them count as one."]}, "run_times": {"this_property": ["VASP, r²SCAN single point, 2 runs (4 atoms): 31 s (49 k-points, light settings) and 31 s (242 k-points) on 4 vCPUs.", "VASP, r²SCAN single point with band energies (4 atoms, 100 k-points, bands at 77 k-points): 57 s on 4 vCPUs (Intel Xeon).", "VASP, r²SCAN+SOC single point with band energies, 3 runs (4 atoms, 100 k-points): from 9.3 min (bands at 50 k-points) to 14 min (bands at 133 k-points) on 4 vCPUs, summing to 33 min.", "BoltzTraP2, band interpolation and Boltzmann transport (4 atoms, 4 bands, 231 irreducible k-points): 5 s on 4 vCPUs (AMD EPYC).", "BoltzTraP2, band interpolation and search for valleys (4 atoms, 4 bands, 231 irreducible k-points): 4 s on 4 vCPUs (AMD EPYC).", "Together these used 2.3 vCPU-hours."]}}